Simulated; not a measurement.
{"material": "AlN with Zn on 16.7% of the cation sites and Ta on 8.33% of the cation sites, stress-free", "series": ["AlN with 8 X on cation sites and 4 Ta on cation sites, in a cell of 48 formula units, stress-free: the element X changes", "AlN with 8 Zn on cation sites and 4 X on cation sites, in a cell of 48 formula units, stress-free: the element X changes", "AlN with 2n Zn on cation sites and n Ta on cation sites, in a cell of 48 formula units, stress-free: the number n changes"], "method": "Plane-wave PAW DFT in our DFT code, with static nuclei, in a neutral periodic cell of 48 formula units, Al36Zn8Ta4N48. Structures were searched with the learned potential PET-MAD, which also proposed the steps, and relaxed on r²SCAN+rVV10's forces at the k-point (¼, ¼, ¼). Values in r²SCAN, PBEsol and LDA are each relaxed again in that functional, on its own lattice, and HSE06's are single points on the r²SCAN+rVV10 structures. Energies, gaps and charges are taken on four k-points that include Γ, after a search for lower electronic states, which also tries spin in the main method, and in the others if the gap is narrow. A gap is between the last filled and the first empty level there, a defect's included. The smooth cutoff is centred at 570 eV, or 510 eV in HSE06. The cell's size and c/a are free, and it keeps its hexagonal shape. The cations are in one fixed quasi-random arrangement. Coordinations are Hoppe's effective ones, with their weighted bond lengths. The dopants' and vacancies' sites aren't searched again in the reversed state, so it can differ in energy. Uniform reversal is a climbing elastic band on which the columns of atoms along c are held in step. The atoms are otherwise free. A barrier is its top over the starting state. That top wasn't tested for a second unstable direction, so a lower way may lie beside it. The polarisation is half the charge that a reversal moves along c, by Berry phases. Those phases, and the images' and the reversed state's energies, are at (¼, ¼, ¼). The steepest slope is the field along c at which the band's own path would run downhill throughout. Nothing is relaxed in a field, so it only estimates the intrinsic coercive field. Real films switch by nuclei and moving walls, at lower fields. The free path holds no atoms, and its barrier depends on the cell's size. It was searched with PET-MAD, on which its way between the saddles rests. The other methods have only the saddle that is highest in the main one.", "known_errors": ["The checks against measurements give mean differences, for r²SCAN+rVV10 unless another method is named. Our marks were set beforehand. A value's is in brackets, and changes between compositions or stresses have to be within 50% of their size, with 80% going the right way.", "The polarisation, against the remanent one of AlScN, AlBN, AlYN, AlGdN, GaScN and ZnMgO films: 7% off on 15 values (mark 10%); the changes are 37% off; 6 of 6 go the right way. This met our marks.", "The steepest slope of a uniform reversal's energy against its polarisation, in stress-free cells, against alloy films' coercive fields: 4.0 times as large on 9 values (mark 50%). This missed our marks. In clamped AlScN it's 6 times. Films switch by nuclei and moving walls.", "That slope's relative changes, against those of coercive fields: the changes are 39% off; 12 of 14 go the right way. This met our marks.", "Barriers have no measured values. Other dopants weren't checked, nor the effects of vacancies.", "VASP's r²SCAN+rVV10 differs by 1% on 6 barriers (of 228 meV per formula unit on average).", "In undoped crystals, on 24 barriers (of 409 meV per formula unit on average), the differences from the RPA are 3% for r²SCAN+rVV10, 4% for r²SCAN, 8% for PBEsol, 4% for LDA and 2% for HSE06.", "The free path is searched twice, the second time harder, and the lower sound one is kept. ", "Our DFT code warns that the Berry phases' mesh is coarse, but 2×2×4 k-points changed 7 polarisations by 0.2% at most.", "Another quasi-random arrangement of the dopants changed 12 uniform barriers by 4% on average, and 19 meV per formula unit at most."], "starting_state": {"r²SCAN+rVV10": {"a_A": 3.16, "c_A": 5.041, "c_over_a": 1.595, "mean_u": 0.3816, "least_and_most_buckling_of_a_column_A": [0.46, 0.69], "volume_per_cation_site_A3": 21.8, "by_element": {"Al": {"coordination": 3.9, "bond_A": 1.891, "bader_charge_e": 2.5}, "Zn": {"coordination": 3.9, "bond_A": 2.022, "bader_charge_e": 1.11}, "Ta": {"coordination": 3.9, "bond_A": 1.943, "bader_charge_e": 2.51}, "N": {"coordination": 3.9, "bond_A": 1.913, "bader_charge_e": -2.27}}}, "gap_eV": {"r²SCAN+rVV10": 1.83, "HSE06": 2.7}}, "uniform_reversal": {"by the layered hexagonal structure": {"motion": "Each buckled layer flattens, and buckles the other way.", "barrier_meV_per_formula_unit": {"r²SCAN+rVV10": 203.6, "r²SCAN": 214.4, "PBEsol": 172.0, "LDA": 170.5, "HSE06": 201.6}, "polarisation_uC_per_cm2": {"r²SCAN+rVV10": 131.1, "r²SCAN": 130.8, "PBEsol": 130.3, "LDA": 132.3}, "steepest_slope_as_a_field_there_and_back_MV_per_cm": {"r²SCAN+rVV10": [25.9, 25.5], "r²SCAN": [27.1, 26.7], "PBEsol": [22.3, 21.9], "LDA": [22.4, 22.1]}, "reversed_state's_energy_meV_per_formula_unit": {"r²SCAN+rVV10": 2.5, "r²SCAN": 2.5, "PBEsol": 2.0, "LDA": 1.9}, "r²SCAN+rVV10": {"anions'_mean_travel_against_the_cations_A": 1.194, "effective_charge_of_an_anion_over_that_travel_e": -2.99, "images": {"charge_switched_uC_per_cm2": [0.0, 8.0, 19.1, 35.5, 59.1, 95.8, 142.4, 173.4, 204.5, 227.2, 243.2, 254.3, 262.2], "energy_meV_per_formula_unit": [0.0, 15.0, 53.1, 107.9, 163.8, 200.1, 203.4, 197.0, 161.5, 106.7, 53.7, 16.8, 2.5], "largest_force_left_eV_per_A": 0.06}}, "top": {"r²SCAN+rVV10": {"a_A": 3.34, "c_A": 4.259, "c_over_a": 1.275, "mean_u": 0.5094, "least_and_most_buckling_of_a_column_A": [-0.05, -0.03], "volume_per_cation_site_A3": 20.57, "by_element": {"Al": {"coordination": 4.5, "bond_A": 1.947, "bader_charge_e": 2.52}, "Zn": {"coordination": 4.5, "bond_A": 2.062, "bader_charge_e": 1.15}, "Ta": {"coordination": 4.7, "bond_A": 2.002, "bader_charge_e": 2.57}, "N": {"coordination": 4.4, "bond_A": 1.967, "bader_charge_e": -2.3}}}, "gap_eV": {"r²SCAN+rVV10": 0.93, "HSE06": 1.79}}}}, "lowest_free_path_found": {"search": "PET-MAD relaxed 10 paths, towards 1 reversed state. The one that was kept, by its r²SCAN+rVV10 top, began as the route by the layered hexagonal structure, taken by single columns. It has 20 high summits in PET-MAD, of which r²SCAN+rVV10 refined 1.", "barrier_meV_per_formula_unit": {"r²SCAN+rVV10": 82.4, "r²SCAN": 78.7, "PBEsol": 78.6, "LDA": 81.8, "HSE06": 77.8}, "r²SCAN+rVV10": {"barrier_eV_per_cell": 3.96, "barrier_over_the_lowest_uniform_one": 0.4, "columns_at_the_top": {"under a fifth of the way": 13, "on their way": 1, "over four fifths of the way": 10}}, "top": {"r²SCAN+rVV10": {"a_A": 3.17, "c_A": 5.105, "c_over_a": 1.61, "mean_u": 0.4897, "least_and_most_buckling_of_a_column_A": [-0.7, 0.67], "volume_per_cation_site_A3": 22.21, "by_element": {"Al": {"coordination": 3.9, "bond_A": 1.887, "bader_charge_e": 2.5}, "Zn": {"coordination": 3.8, "bond_A": 2.01, "bader_charge_e": 1.11}, "Ta": {"coordination": 4.1, "bond_A": 1.959, "bader_charge_e": 2.53}, "N": {"coordination": 3.8, "bond_A": 1.909, "bader_charge_e": -2.27}}}, "gap_eV": {"r²SCAN+rVV10": 1.99, "HSE06": 2.85}}}, "changes": {"from": "AlN, stress-free", "the barrier to uniform reversal by the layered hexagonal structure, in meV per formula unit": {"r²SCAN+rVV10": -22.6, "r²SCAN": -20.4, "PBEsol": -22.5, "LDA": -23.6, "HSE06": -22.0, "methods_agree_on_the_sign": "yes"}, "the barrier on the lowest free path found, in meV per formula unit": {"r²SCAN+rVV10": -12.6, "r²SCAN": -12.7, "PBEsol": -13.9, "LDA": -14.2, "HSE06": -14.2, "methods_agree_on_the_sign": "yes"}, "the polarisation that reverses by the layered hexagonal structure, in μC/cm²": {"r²SCAN+rVV10": -3.9, "r²SCAN": -3.9, "PBEsol": -3.5, "LDA": -3.7, "methods_agree_on_the_sign": "yes"}}, "r²SCAN+rVV10_structure_at_the_top_by_the_layered_hexagonal_structure": {"cell_A": [[10.021, 0.0, 0.0], [0.0, 11.571, 0.0], [0.0, 0.0, 8.518]], "fractional_positions": {"Al": "0.9984 0.0035 0.9678; 0.1590 0.2521 0.9770; 0.9969 0.1654 0.2188; 0.1593 0.4137 0.2237; 0.9989 0.0015 0.4684; 0.1604 0.2493 0.4590; 0.9946 0.1676 0.7167; 0.1548 0.4144 0.7130; 0.9962 0.4975 0.9722; 0.9994 0.6643 0.2131; 0.1663 0.9251 0.2117; 0.9947 0.4996 0.4640; 0.1551 0.7559 0.4705; 0.9950 0.6610 0.7225; 0.1617 0.9213 0.7237; 0.3334 0.1676 0.2124; 0.5038 0.4089 0.2202; 0.5058 0.2468 0.4625; 0.3320 0.4901 0.9698; 0.5064 0.7531 0.9589; 0.5019 0.9278 0.2134; 0.5057 0.7580 0.4783; 0.5075 0.9227 0.7217; 0.8340 0.2512 0.9713; 0.6677 0.1636 0.2085; 0.6706 0.0018 0.4694; 0.8312 0.2495 0.4641; 0.6744 0.1642 0.7248; 0.8364 0.4140 0.7186; 0.6679 0.4971 0.9527; 0.8379 0.7537 0.9566; 0.8353 0.9224 0.2157; 0.6700 0.4952 0.4833; 0.8400 0.7559 0.4800; 0.6734 0.6669 0.7149; 0.8346 0.9215 0.7202", "Zn": "0.1543 0.7547 0.9674; 0.3338 0.9984 0.9730; 0.5055 0.2545 0.9708; 0.3325 0.9983 0.4634; 0.5030 0.4122 0.7158; 0.3346 0.4813 0.4714; 0.6720 0.0003 0.9663; 0.8363 0.4112 0.2166", "Ta": "0.3337 0.1654 0.7232; 0.3286 0.6645 0.2198; 0.3287 0.6637 0.7170; 0.6726 0.6660 0.2217", "N": "0.0008 0.0022 0.2232; 0.1632 0.2495 0.2215; 0.9989 0.1663 0.4726; 0.1542 0.4123 0.4717; 0.9978 0.0040 0.7225; 0.1584 0.2522 0.7240; 0.9984 0.1682 0.9726; 0.1627 0.4164 0.9751; 0.0066 0.5054 0.2227; 0.1624 0.7515 0.2334; 0.9973 0.6659 0.4748; 0.1545 0.9135 0.4780; 0.9991 0.5005 0.7234; 0.1608 0.7478 0.7126; 0.9892 0.6609 0.9712; 0.1567 0.9205 0.9681; 0.3335 0.0022 0.2224; 0.5002 0.2444 0.2327; 0.3281 0.1802 0.4749; 0.5118 0.4133 0.4572; 0.3350 0.9955 0.7202; 0.5055 0.2399 0.7084; 0.3233 0.1768 0.9700; 0.5022 0.4285 0.9887; 0.3270 0.4974 0.2145; 0.4997 0.7536 0.2251; 0.3361 0.6768 0.4729; 0.5107 0.9132 0.4766; 0.3185 0.4987 0.7342; 0.5058 0.7475 0.7216; 0.3440 0.6644 0.9731; 0.5042 0.9080 0.9697; 0.6691 0.9990 0.2356; 0.8332 0.2412 0.2240; 0.6701 0.1664 0.4749; 0.8331 0.4168 0.4841; 0.6719 0.9997 0.7089; 0.8354 0.2504 0.7209; 0.6756 0.1705 0.9691; 0.8316 0.4170 0.9601; 0.6639 0.5040 0.2252; 0.8405 0.7515 0.2263; 0.6687 0.6698 0.4737; 0.8377 0.9161 0.4714; 0.6737 0.5072 0.7210; 0.8339 0.7518 0.7202; 0.6697 0.6694 0.9729; 0.8448 0.9112 0.9747"}}, "run_times": ["one route's r²SCAN+rVV10 relaxations and elastic bands in our DFT code, with starts and steps from PET-MAD (96 atoms): 1,417 s on 8 vCPUs (Intel Xeon).", "a search for paths with PET-MAD, and its r²SCAN+rVV10 saddles in our DFT code, 2 runs (96 atoms): 2,184 to 10,141 s each on 16 vCPUs (Intel Xeon).", "r²SCAN+rVV10 single points in our DFT code, with a search for lower electronic states and Bader charges (96 atoms): 1,230 s on 8 vCPUs (Intel Xeon).", "the phases, bands and saddle relaxed again in r²SCAN, in our DFT code, with steps from PET-MAD (96 atoms): 607 s on 8 vCPUs (Intel Xeon).", "r²SCAN single points in our DFT code, with a search for lower electronic states (96 atoms): 684 s on 8 vCPUs (Intel Xeon).", "the phases, bands and saddle relaxed again in PBEsol, in our DFT code, with steps from PET-MAD (96 atoms): 909 s on 8 vCPUs (Intel Xeon).", "PBEsol single points in our DFT code, with a search for lower electronic states (96 atoms): 305 s on 8 vCPUs (AMD EPYC).", "the phases, bands and saddle relaxed again in LDA, in our DFT code, with steps from PET-MAD (96 atoms): 569 s on 8 vCPUs (Intel Xeon).", "LDA single points in our DFT code, with a search for lower electronic states (96 atoms): 900 s on 8 vCPUs (Intel Xeon).", "HSE06 single points in our DFT code, with a search for lower electronic states (96 atoms): 2,665 s on 16 vCPUs (AMD EPYC).", "r²SCAN+rVV10 single points in our DFT code, with a search for lower electronic states and Berry phases (96 atoms): 920 s on 8 vCPUs (Intel Xeon).", "r²SCAN single points in our DFT code, with a search for lower electronic states and Berry phases (96 atoms): 538 s on 8 vCPUs (Intel Xeon).", "PBEsol single points in our DFT code, with a search for lower electronic states and Berry phases (96 atoms): 132 s on 8 vCPUs (AMD EPYC).", "LDA single points in our DFT code, with a search for lower electronic states and Berry phases (96 atoms): 97 s on 8 vCPUs (AMD EPYC)."]}